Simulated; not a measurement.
{"formula": "Sr3Al2Ge4", "space_group": "C2/m", "property": "surface energy and work function", "of": {"face": "(2 0 -1)", "termination": "Sr, with Ge at 0.64 Å beneath it as cut"}, "method": {"name": "r²SCAN on a slab", "program": "dft", "known_error": "In our r²SCAN tests, work functions were 0.2 eV too low on average and up to 0.7 (37 faces of 16 crystals), and five elements' mean surface energies within 21% of measurement; compounds' are untested."}, "notes": ["The surface stress is rough: in our test on one face of a metal, it went from 0.8 to 1.9 N/m with the mesh and the thickness.", "The cut breaks 16.1 Sr–Ge (3.08 to 3.30 Å), 5.4 Ge–Ge (2.64 Å) and 2.7 Sr–Sr (3.45 Å) bonds per nm², for the two new faces together.", "The slab is bare and stoichiometric. A learned potential (PET-OMat) chose its cut and starting positions, from which r²SCAN relaxed it. A reconstruction may have been missed, and no other thickness was tried."], "caution": "The crystal's structure or ground state is in some doubt; see the notes after the results.", "structure": {"cell": {"a": 12.732, "b": 4.176, "c": 8.881, "beta": 110.5}, "sites": [["Sr", "2a", 0, 0, 0], ["Sr", "4i", 0.3951, 0, 0.3137], ["Al", "4i", 0.2946, 0, 0.6492], ["Ge", "4i", 0.1077, 0, 0.3912], ["Ge", "4i", 0.2882, 0, 0.9444]], "relaxed_in": "r²SCAN", "starting_structure": "a calculated one from the Materials Project", "slab": {"atoms": 27, "thickness_A": 17.8, "surface_cell": {"a": 4.18, "b": 9.17, "gamma": 76.8}}}, "values": {"surface_energy_J_per_m2": 0.96, "work_function_eV": 3.0, "tensile_surface_stress_averaged_over_directions_N_per_m": -0.2, "outer_atoms_move_out_from_slab_middle_A": {"Sr": -0.22}}, "ground_state": {"method": "r²SCAN", "program": "dft", "energy_above_hull_meV_per_atom": 0, "magnetic_order": "none"}, "notes_on_the_results": {"notes": ["Another cut of this face gives 0.85 J/m², as the mean of its two sides.", "The remaining notes are on the crystal's structure and ground state.", "The ground state's bands, in r²SCAN, touch or overlap only slightly, and that functional can close a real gap."]}, "run_times": {"this_property": ["The learned potential PET-OMat, first guess at the structure, which DFT may not use (9 atoms): 11 s on 4 vCPUs (AMD EPYC).", "The learned potential PET-OMat, screening and relaxations of candidate slabs, 3 runs (at most 128 atoms): from 32 s (1 face) to 3.3 min (15 faces) on 16 vCPUs (Intel Xeon), summing to 5.0 min.", "r²SCAN relaxation in a fixed cell, 6 runs (cell with vacuum): from 20 s (18 atoms, 81 k-points, 6 steps) to 2.9 min (54 atoms, 20 k-points, 7 steps) on 16 vCPUs (AMD EPYC), summing to 8.7 min.", "r²SCAN single point, 11 runs: from 19 s (9 atoms, 858 k-points) to 3.0 min (54 atoms, 42 k-points, cell with vacuum) on 16 vCPUs (AMD EPYC), summing to 13 min.", "r²SCAN single point with band energies, 2 runs (54 atoms, cell with vacuum): 2.3 min (49 k-points, bands at 20 k-points) and 4.8 min (42 k-points, bands at 17 k-points) on 16 vCPUs (AMD EPYC).", "Together these used 8.9 vCPU-hours.", "These runs were for 6 cuts of its faces together."]}}